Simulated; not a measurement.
{"formula": "C10H14Cl2N2O2Pd", "space_group": "P-1", "property": "orbital make-up of the electronic states", "method": {"name": "r²SCAN+rVV10, with Löwdin's projections of the states", "program": "our DFT code", "known_error": "In our tests on 61 crystals, our DFT code and VASP agreed within 0.05 eV on a centre and 1 point on a share nine times in ten, but another choice of orbitals often changes a share by 10 to 60% of itself, and typically moves a centre by 0.1 eV, or by 0.3 for an early metal's d and 0.7 for a metal's p."}, "notes": ["Our DFT code projects the states on free atoms' orbitals, made orthogonal by Löwdin's method, and our own script averages over energy, so counts and shares are approximate.", "A shell's centre is the mean energy of the middle 80% of its filled states, over all its element's atoms, and its marks are the means around their 10% and 90% points. Its count includes its share of the bonds, so a formally empty shell has one too.", "Energies are from the valence-band top, and states are counted down to −12 eV. A shell may have gaps between its marks, so its centre is a mean and needn't be a level. Weight in a distant band can pull a mark far out, and the centre too.", "The shares of the highest filled and the lowest empty state are means over any states that are degenerate with them. Those within 0.3 eV can differ, since a flatter band nearby can outweigh that state.", "The rest of the states lies in shells that aren't named, such as most elements' outer s, or in no orbital, as between the atoms. Most metals' empty p shells aren't projected on, so their neighbours' counts and shares take in part of that weight.", "The remaining notes are on the crystal's structure and ground state.", "In a crystal of molecules, the gap in r²SCAN+rVV10 was typically 35 to 45% narrower than by G₀W₀ in our tests."], "caution": "Some of these results are doubtful; see the notes after them.", "values": {"filled_shells": {"N 2p": {"electrons_per_atom": 3.3, "centre_eV": -5.19, "lower_mark_eV": -10.0, "upper_mark_eV": -0.9}, "H 1s": {"electrons_per_atom": 0.6, "centre_eV": -5.06, "lower_mark_eV": -8.3, "upper_mark_eV": -3.1}, "Pd 4d": {"electrons_per_atom": 8.7, "centre_eV": -1.72, "lower_mark_eV": -4.7, "upper_mark_eV": -0.1}, "C 2p": {"electrons_per_atom": 2.8, "centre_eV": -4.83, "lower_mark_eV": -8.4, "upper_mark_eV": -1.6}, "O 2p": {"electrons_per_atom": 4.0, "centre_eV": -5.71, "lower_mark_eV": -10.1, "upper_mark_eV": -2.2}, "Cl 3p": {"electrons_per_atom": 5.5, "centre_eV": -1.61, "lower_mark_eV": -3.7, "upper_mark_eV": -0.2}}, "shares_within_0.3_eV_of_the_valence_band_top_percent": {"Pd 4d": 42, "Cl 3p": 40, "C 2p": 10, "N 2p": 6, "H 1s": 1, "the rest": 1}, "shares_within_0.3_eV_of_the_conduction_band_bottom_percent": {"Pd 4d": 44, "Cl 3p": 28, "N 2p": 10, "C 2p": 3, "H 1s": 1, "O 2p": 1, "the rest": 14}, "shares_of_the_highest_filled_state_percent": {"Cl 3p": 44, "Pd 4d": 41, "C 2p": 8, "N 2p": 5, "H 1s": 1, "the rest": 1}, "shares_of_the_lowest_empty_state_percent": {"Pd 4d": 44, "Cl 3p": 27, "N 2p": 9, "C 2p": 2, "H 1s": 1, "O 2p": 1, "the rest": 16}}, "structure": {"cell": {"a": 5.92, "b": 6.978, "c": 8.735, "alpha": 103.08, "beta": 109.35, "gamma": 103.72}, "sites": [["N", "2i", 0.0709, 0.1387, 0.8369], ["H", "2i", 0.1617, 0.7373, 0.6427], ["H", "2i", 0.3018, 0.6309, 0.5087], ["H", "2i", 0.3367, 0.3509, 0.615], ["H", "2i", 0.3212, 0.6227, 0.0633], ["H", "2i", 0.411, 0.9028, 0.6109], ["H", "2i", 0.4573, 0.7157, 0.9284], ["H", "2i", 0.4196, 0.8917, 0.0909], ["Pd", "1a", 0, 0, 0], ["C", "2i", 0.0489, 0.7798, 0.4008], ["C", "2i", 0.2096, 0.2779, 0.6655], ["C", "2i", 0.2418, 0.7628, 0.5501], ["C", "2i", 0.2782, 0.2245, 0.8171], ["C", "2i", 0.4657, 0.7488, 0.0587], ["O", "2i", 0.1372, 0.8659, 0.2992], ["Cl", "2i", 0.1788, 0.3208, 0.2163]], "relaxed_in": "r²SCAN+rVV10", "starting_structure": "a measured one from the Crystallography Open Database"}, "ground_state": {"method": "r²SCAN+rVV10", "program": "our DFT code", "energy_above_hull_meV_per_atom": 288, "magnetic_order": "none"}, "notes_on_the_results": {"notes": ["What a shell has below the lowest energy that is counted, as in the 2s bands of N, O and F, is left out, so its count can be short. That limit may run through a band here, so the marks and centres of N 2p and O 2p may depend on it.", "The remaining notes are on the crystal's structure and ground state.", "Its volume ends 8% smaller and its cell's b ends 7% shorter than in the measured structure from which it began. The calculation leaves out thermal and zero-point expansion."]}, "run_times": {"this_property": ["Our DFT code, r²SCAN+rVV10 single point with density of states (31 atoms, 80 k-points, 693-point k-mesh for the density of states): 64 s on 16 vCPUs (AMD EPYC)."]}}